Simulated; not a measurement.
{"formula": "FrK3H4", "space_group": "I4/mmm", "property": "relaxed structure and formation energy", "method": {"name": "r²SCAN+rVV10", "program": "dft", "known_error": "On compounds with a large volume per atom in our tests, it missed measured formation enthalpies by 0.06 eV per atom and volumes by 1.7% on average."}, "notes": ["A learned potential took the relaxation's first steps, and DFT finished it. No distortion of lower symmetry was looked for, except any that an order of spins or orbitals brings, so the crystal may be unstable against one.", "The values with spin–orbit coupling rest on a further run, with no atom moved. All the others leave it out.", "The hull is built from a list of measured and predicted phases of these elements, in the same method. Most of those were relaxed by a learned potential and then loosely by DFT, which in a few left the potential's cell as it was.", "The formation energy leaves out zero-point energy, which matters with so much hydrogen.", "A label such as K1 counts that element's sites, in the structure's order.", "The formation energy is relative to bcc Fr (a calculated form, as the solid has never been made), bcc K and H₂ molecules.", "Our list of phases has no other structure of this formula, so none was compared.", "Nearly all the compounds of Fr from which the hull is built are copies of like elements' compounds, so a missing competing phase is likelier than usual.", "Francium has no stable isotope, so this crystal is radioactive.", "The gap in r²SCAN+rVV10 is typically 20 to 30% too narrow, by our tests.", "With spin–orbit coupling a gap in r²SCAN+rVV10 is usually too narrow, so it needn't be nearer the real one than the gap without."], "values": {"formation_energy_eV_per_atom": -0.246, "energy_above_hull_meV_per_atom": 42, "band_gap_eV": 2.65, "gap_is_direct": true, "least_direct_gap_eV": 2.65, "density_g_per_cm3": 2.8, "volume_Å3_per_atom": 25.57, "magnetic_order": "none", "formation_energy_with_spin_orbit_eV_per_atom": -0.249, "band_gap_with_spin_orbit_eV": 2.54, "least_direct_gap_with_spin_orbit_eV": 2.54, "dimensions_of_bonding": 3, "is_polar": false, "nearest_neighbours_Å": {"K–H": 2.68, "Fr–H": 2.96}, "neighbours": {"Fr": "6 H (4 at 2.96 and 2 at 3.14 Å) [FrH₆ octahedron]", "K1": "6 H (2 at 2.68 and 4 at 2.96 Å) [KH₆ octahedron, uneven bonds]", "K2": "6 H (2 at 2.91 and 4 at 2.97 Å) [KH₆ octahedron, angles 86 to 94°]", "H1": "4 K (2 at 2.91 and 2 at 2.96 Å) and 2 Fr at 2.96 Å", "H2": "5 K (1 at 2.68 and 4 at 2.97 Å) and 1 Fr at 3.14 Å"}, "lowest_mixture_of_other_formulas": [{"formula": "KH", "space_group": "Fm-3m", "share_of_atoms": 0.75, "formation_energy_eV_per_atom": -0.309, "structure_is_from": "the Materials Project"}, {"formula": "FrH", "space_group": "Fm-3m", "share_of_atoms": 0.25, "formation_energy_eV_per_atom": -0.226, "structure_is_by_analogy": true}], "energy_above_that_mixture_meV_per_atom": 42}, "structure": {"cell": {"a": 5.929, "c": 11.635}, "sites": [["Fr", "2a", 0, 0, 0], ["K", "2b", 0, 0, 0.5], ["K", "4d", 0, 0.5, 0.25], ["H", "4c", 0, 0.5, 0], ["H", "4e", 0, 0, 0.2698]], "relaxed_in": "r²SCAN+rVV10", "before_relaxation": {"source": "a guess, made by putting other elements into another crystal's structure, with its cell estimated from like compounds, by learned potentials and a fit to DFT's volumes", "space_group": "I4/mmm", "cell": {"a": 5.946, "c": 11.737}, "sites": [["Fr", "2a", 0, 0, 0], ["K", "2b", 0, 0, 0.5], ["K", "4d", 0, 0.5, 0.25], ["H", "4c", 0, 0.5, 0], ["H", "4e", 0, 0, 0.2666]]}}, "notes_on_the_results": {"notes": ["The relaxed crystal is itself among the listed phases, one built by analogy with a form of CsK₃H₄.", "No moments survive from a start with parallel spins.", "The band gap is direct, at the zone-boundary point k = (0.5, 0.5, 0). Here k is in the reciprocal axes of the conventional cell."]}, "run_times": {"relaxation_and_ground_state": ["The learned potential PET-MAD, first guess at the structure, which DFT may not use (8 atoms): 11 s on 4 vCPUs (AMD EPYC).", "r²SCAN+rVV10 single point, 3 runs (8 atoms): from 9 s (32 k-points) to 28 s (75 k-points, spin-polarised) on 4 vCPUs, summing to 58 s.", "r²SCAN+rVV10 relaxation (8 atoms, 75 k-points, 5 steps): 36 s on 4 vCPUs (AMD EPYC).", "r²SCAN+rVV10 single point with band energies, 3 runs (8 atoms, 75 k-points): from 9 s (bands at 10 k-points) to 13 s (bands at 51 k-points) on 4 vCPUs (AMD EPYC), summing to 33 s.", "r²SCAN+rVV10+SOC single point with band energies (8 atoms, 32 k-points, bands at 8 k-points): 30 s on 4 vCPUs (AMD EPYC).", "r²SCAN+rVV10+SOC single point with band energies (8 atoms, 32 k-points, with a search for the band edges over many further k-points): 38 s on 16 vCPUs (Intel Xeon).", "Together these used 21 vCPU-minutes."]}}